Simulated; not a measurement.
{"formula": "Y3Al5O12", "space_group": "Ia-3d", "property": "the elastic constants, and the bulk, shear and Young's moduli", "method": {"name": "small strains, starting from the crystal as relaxed in rVV10", "program": "VASP 6.6.1", "run_in": "rVV10", "as_run": ["VASP strained the relaxed crystal, in rVV10."], "in_general": "The cell is strained slightly along each independent direction, its atoms are relaxed, and the elastic constants are read from the stresses, in the ground state's own method and magnetic order. The moduli are Hill's means for a dense polycrystal at 0 K. They say how a perfect crystal gives at first, and nothing of when it yields or breaks. Our DFT code, VASP or ABINIT gives the forces and stresses, and our own scripts fit the constants to them. Outside our DFT code they also relax the atoms, and they correct VASP's stress for its cutoff."}, "notes": ["VASP strained the relaxed crystal, in rVV10."], "structure": {"cell": {"a": 12.141}, "sites": [["Y", "24c", 0.125, 0, 0.25], ["Al", "16a", 0, 0, 0], ["Al", "24d", 0.375, 0, 0.25], ["O", "96h", 0.0305, 0.0506, 0.649]], "relaxed_in": "rVV10", "starting_structure": "a measured one from the Crystallography Open Database"}, "values": {"bulk_modulus_in_GPa": 172, "shear_modulus_in_GPa": 104, "Young's_modulus_in_GPa": 259}, "notes_on_the_results": {"notes": ["Elastic constants in GPa (atoms relaxed under strains of about 1%): C₁₁ = 307, C₁₂ = 104, C₄₄ = 105.", "A polycrystal, by Hill's mean: bulk modulus 172 GPa, shear modulus 104 GPa, Young's modulus 259 GPa, Poisson's ratio 0.25."]}, "run_times": {"this_calculation": ["The learned potential PET-OMat, finite-difference Hessian to precondition DFT's relaxation, 2 runs (80 atoms): 34 to 35 s each on 4 vCPUs (AMD EPYC).", "VASP, rVV10 relaxation in a fixed cell for the elastic constants, 2 runs (80 atoms, 3×3×3 k-mesh): 48 min (4 steps) and 70 min (5 steps) on 32 vCPUs.", "Together these used 63 vCPU-hours."]}}